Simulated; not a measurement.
{"film": "amorphous In–Ga–Zn oxide (In:Ga:Zn = 3:1:1)", "defect": "an oxygen vacancy", "method": "Plane-wave PAW DFT in VASP 6.6.1, with the potentials In_d, Ga_d_GW, Zn, O and H, at 450 eV, in a periodic amorphous cell of about 72 metal atoms, made self-consistent at the one k-point (¼, ¼, ¼). Each run begins with a rough one in PBEsol, which in a charged cell gives a BRMIX warning, as it starts from neutral atoms. Every run is a single point at a structure that r²SCAN relaxed in our DFT code, in a cell that a learned potential had quenched. A defect's structure is a minimum from a search about one site. It needn't be the lowest there, nor its charge the stable one. The cell has one defect for about 100 O, and a uniform background cancels any charge. Its O are matched to the perfect film's by the least movement, which also names any vacant site, and a distance from the defect is from the nearest of that site and its H. The O K edge is the absorption of X-rays by one O's 1s electron, in the dipole approximation, as the mean of three polarisations. The cell is made self-consistent, without spin, with a whole 1s electron or half of one taken from that O and from the cell, in the meta-GGA r²SCAN or LAK. With that density held, the empty levels are found at four special k-points. A line's energy is its level, plus the cost in total energy of the whole hole in the same functional, plus one constant for each method, which puts crystalline ZnO's highest peak at 537.6 eV, the median of seven published spectra, which span 1.1 eV. Lines are Gaussians, 1 eV wide at half height, and there are no vibrations or excitations of a second electron. Everything is for 528 to 548 eV. The edge is where the cross-section first reaches 0.25 Mb, the mean energy is weighted by it, and a peak is a maximum that stands out by 3% of the highest. An initial-state shift is the depth of r²SCAN's 1s level with no hole, less the mean in the perfect cell. For that, the levels of the half of the atoms that lie furthest from the defect are aligned with the perfect cell's. The O is the hydroxyl's, or at a vacancy the one within 4 Å whose level the vacancy changes most, up or down. It's compared with the O at the same site of the perfect film. A film's spectrum would be the mean over all its O. The initial-state shifts aren't corrected for the charged defect's periodic images or background. In, Ga and Zn count as bonded to O within 2.65, 2.35 and 2.5 Å, and to H within 2.45, 2.2 and 2.25, and H to O within 1.3.", "film's_making": "The film is modelled by 8 cubic, periodic and stoichiometric cells of 168 atoms, with no surface and no hydrogen of their own. A learned potential cooled each from a melt, at 10 K/ps from 1,900 to 700 K, at no pressure. r²SCAN relaxed the cells to zero pressure, though a cube keeps a shear stress of about 1 GPa, and aged them: it put a vacancy (neutral, and +2) or a proton at each O, or a hydride beside each metal atom, relaxed, undid that and relaxed again, and kept any form that was over 0.04 eV lower with no O–O or metal–metal bond. A wider search can still find lower ones. A sputtered or ALD film isn't made so, and its structure may differ.", "known_errors": "At three sites in r²SCAN with a whole hole, a 3×3×3 mesh in place of the four k-points changed the cross-section by 1% on average, and moved the edge and peaks by at most 0.1 eV, though a faint peak can come or go. No larger cell was tried, and no second code has repeated a spectrum.", "lab_check": "Six measured peaks of crystalline β-Ga₂O₃, In₂O₃ and Mg(OH)₂ were compared with our nearest ones. On the scale that we had fixed beforehand, from the highest peaks of ZnO and MgO, r²SCAN's with a whole hole were 1.0 eV off on average, or 30% of the peaks' spacing, which misses our bar of 15%. That matched different peaks of MgO, so after seeing the spectra we set the scale here on ZnO alone. On it the miss is 0.5 eV (15%) with a whole hole in either functional, which is no fresh test. Half a hole does as well on the oxides, but gives no separate first peak in the hydroxide. The heights weren't checked, and we found no measured spectrum of a film like these or of a defect.", "series": "O K edges: oxygen vacancies in amorphous In–Ga–Zn oxide (In:Ga:Zn = 3:1:1)", "cell": {"name": "cell 8, site 148", "atoms_with_no_defect": "In42 Ga14 Zn14 O98", "side_Å": 12.97, "film's_density_g/cm³": 6.27}, "charge": "+2", "metals_about_the_vacant_site_in_the_perfect_film": "InGa2", "atoms_within_4_Å_of_the_defect_or_described_below,_by_their_numbers_in_this_cell,_xyz_in_Å": "the vacant site: 0.00 0.00 0.00; Ga 50: -1.43 1.30 0.79; Ga 55: -0.67 0.08 -2.10; O 166: -1.83 -0.83 -0.92; O 84: -0.85 0.19 2.11; O 150: -1.23 1.81 -1.01; O 90: 2.59 0.06 0.20; O 114: 1.00 1.03 -2.40; In 21: 1.95 -1.86 0.85; O 161: 0.33 -2.97 0.03; O 141: 0.20 -1.63 -2.57; O 116: 1.35 2.77 0.23; In 30: 2.88 -0.15 -1.84; In 39: -1.33 -2.77 -1.58; O 77: -3.26 0.83 1.14; O 140: 1.90 -1.15 2.78; In 0: 0.42 3.18 -1.56; O 133: -1.32 3.00 1.50; In 14: 0.70 0.34 3.60; Zn 68: -1.11 -3.33 1.28; O 153: 2.89 -2.33 -1.08; In 4: -2.86 -0.70 2.52; O 91: -1.89 0.83 -3.28; In 36: 3.25 2.12 0.52; Zn 61: -3.72 -0.60 -1.32", "O": "atom 166", "is": "the most changed O within 4 Å", "neighbours_(and_how_many_O_each_metal_has)": "Ga at 1.88 Å (5 O), Zn at 1.95 Å (4 O), In at 2.11 Å (6 O)", "from_the_defect_Å": 2.21, "in_the_perfect_film": "Zn at 1.87 Å (4 O), Ga at 1.92 Å (6 O), In at 2.03 Å (6 O)", "moved_from_there_Å": 0.45, "initial-state_shift_in_r²SCAN_eV": -0.21, "of_which_the_change_from_the_perfect_film_eV": 0.77, "absorption_in_the_perfect_film": {"cross-section_in_Mb_at_every_0.5_eV_from_528_eV": {"r²SCAN, whole hole": "0.00 0.00 0.00 0.01 0.02 0.05 0.09 0.16 0.28 0.44 0.59 0.76 0.87 0.81 0.65 0.57 0.55 0.65 0.81 0.79 0.69 0.69 0.75 0.80 0.78 0.81 0.88 0.74 0.54 0.41 0.33 0.30 0.32 0.30 0.29 0.31 0.31 0.29 0.29 0.30 0.31", "r²SCAN, half a hole": "0.00 0.00 0.01 0.02 0.05 0.07 0.11 0.18 0.30 0.45 0.59 0.71 0.82 0.79 0.70 0.61 0.58 0.66 0.80 0.82 0.80 0.85 0.93 0.91 0.86 1.02 1.16 1.05 0.80 0.58 0.45 0.41 0.36 0.35 0.37 0.38 0.36 0.35 0.35 0.34 0.36", "LAK, whole hole": "0.00 0.00 0.00 0.01 0.02 0.05 0.09 0.16 0.27 0.42 0.57 0.76 0.88 0.81 0.65 0.58 0.55 0.61 0.75 0.74 0.65 0.66 0.73 0.79 0.76 0.76 0.84 0.73 0.55 0.42 0.33 0.31 0.32 0.29 0.28 0.30 0.30 0.28 0.28 0.29 0.30"}, "peaks_in_eV_(and_Mb)": {"r²SCAN, whole hole": "534.1 (0.88), 537.2 (0.83), 539.5 (0.80), 540.9 (0.89)", "r²SCAN, half a hole": "534.1 (0.83), 539.1 (0.94), 541.0 (1.16), 545.4 (0.38)", "LAK, whole hole": "534.0 (0.88), 537.2 (0.77), 539.5 (0.79), 541.0 (0.84)"}, "edge_eV": {"r²SCAN, whole hole": 531.9, "r²SCAN, half a hole": 531.81, "LAK, whole hole": 531.91}, "mean_energy_eV": {"r²SCAN, whole hole": 538.71, "r²SCAN, half a hole": 539.04, "LAK, whole hole": 538.7}}, "absorption_with_the_defect": {"cross-section_in_Mb_at_every_0.5_eV_from_528_eV": {"r²SCAN, whole hole": "0.00 0.00 0.00 0.00 0.01 0.02 0.07 0.14 0.26 0.52 0.86 1.00 0.96 0.91 0.86 0.73 0.59 0.53 0.56 0.65 0.76 0.77 0.76 0.78 0.72 0.60 0.53 0.50 0.44 0.38 0.37 0.36 0.33 0.30 0.31 0.31 0.29 0.31 0.32 0.32 0.37", "r²SCAN, half a hole": "0.00 0.00 0.00 0.01 0.02 0.05 0.10 0.15 0.26 0.48 0.77 0.98 0.98 0.96 0.94 0.86 0.72 0.64 0.65 0.77 0.86 0.87 0.91 0.96 0.90 0.77 0.72 0.68 0.59 0.52 0.49 0.43 0.38 0.39 0.39 0.35 0.35 0.36 0.34 0.37 0.42", "LAK, whole hole": "0.00 0.00 0.00 0.00 0.01 0.03 0.07 0.15 0.28 0.56 0.88 0.96 0.90 0.87 0.83 0.73 0.59 0.50 0.52 0.61 0.71 0.74 0.73 0.76 0.71 0.59 0.50 0.48 0.43 0.37 0.37 0.36 0.32 0.30 0.32 0.31 0.29 0.30 0.30 0.31 0.36"}, "peaks_in_eV_(and_Mb)": {"r²SCAN, whole hole": "533.5 (1.01), 538.2 (0.78)", "r²SCAN, half a hole": "533.7 (0.99), 539.5 (0.96)", "LAK, whole hole": "533.4 (0.97), 539.5 (0.76)"}, "edge_eV": {"r²SCAN, whole hole": 531.96, "r²SCAN, half a hole": 531.96, "LAK, whole hole": 531.92}, "mean_energy_eV": {"r²SCAN, whole hole": 538.43, "r²SCAN, half a hole": 538.7, "LAK, whole hole": 538.42}}, "change_from_the_perfect_film_eV": {"edge": {"r²SCAN, whole hole": 0.06, "r²SCAN, half a hole": 0.15, "LAK, whole hole": 0.01}, "mean energy": {"r²SCAN, whole hole": -0.28, "r²SCAN, half a hole": -0.34, "LAK, whole hole": -0.28}}, "run_times": ["r²SCAN ground state, with core levels and field gradients, in VASP, 2 runs (167 to 168 atoms): 690 to 694 s each on 16 vCPUs (AMD EPYC).", "r²SCAN single point with a core hole, and its absorption at that density, in VASP, 2 runs (167 to 168 atoms): 2,171 to 2,275 s each on 16 vCPUs (AMD EPYC).", "r²SCAN single point with half a core hole, and its absorption at that density, in VASP, 2 runs (167 to 168 atoms): 1,529 to 2,951 s each on 16 vCPUs (AMD EPYC).", "LAK single point with a core hole, and its absorption at that density, in VASP, 2 runs (167 to 168 atoms): 1,809 to 3,212 s each on 16 vCPUs (AMD EPYC, Intel Xeon).", "LAK ground state, with core levels and field gradients, in VASP, 2 runs (167 to 168 atoms): 721 to 951 s each on 16 vCPUs (AMD EPYC, Intel Xeon)."]}